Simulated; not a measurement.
{"series": "As in place of B at the dislocations of BAs", "what_changes": "the dislocation", "about": "These values are gathered from the members' own records, and the series may have further members that aren't given here. A pair of members is compared in the methods that have both. The methods disagree on it if two put it in opposite orders, each by more than any stated margin, and it's otherwise too close to tell if one is within that margin. Signs are counted likewise. A percentage is null where the mean size is within the margin. Agreement between methods doesn't show that they're right.", "quantities": [{"quantity": "the binding energy at the best place found, with the Fermi level at mid-gap unless a note says otherwise, in eV (positive for attraction)", "methods_and_checks": ["Plane-wave PAW DFT, on periodic arrays of dislocations 1 to 4 nm apart. r²SCAN relaxed the structures, and the other methods are single points. This kind of calculation missed its small check against measurements. In Si, r²SCAN binds neutral O 44% and neutral B 90% more strongly than measured, and neutral Au 53% more weakly, though measurements average over sites. A weaker check of sites, mostly against images of nitride alloys, passed with 9 of 10: in eight cases in GaN, AlN and diamond (four from one experiment) r²SCAN puts the solute on the observed side of the core, as its size alone would, and in GaN it picks the dislocation that gathers more Al, but not the one that gathers more Mg. Binding energies in other hosts, and the charge levels, are unchecked."], "members": [{"member": "90° Shockley partial (As core; double period)", "note": "Its charge is −2 at the core and +2 in the perfect crystal. Its Fermi level is 15% of the way up the gap. Its record lists doubts."}, {"member": "90° Shockley partial (B core; double period)", "note": "Its charge is +2 at the core and +1 in the perfect crystal. In r²SCAN the clean cell would itself take up charge at that Fermi level, so the neutral line isn't the true reference there. Its record lists other doubts."}, {"member": "30° Shockley partial (As core)", "note": "Its charge is 0 at the core and +1 in the perfect crystal. In r²SCAN the clean cell would itself take up charge at that Fermi level, so the neutral line isn't the true reference there.", "r²SCAN": 1.61, "HSE06": 1.55, "dielectric-dependent r²SCAN hybrid": 1.62}, {"member": "30° Shockley partial (B core)", "note": "Its charge is +2 at the core and +1 in the perfect crystal. In r²SCAN the clean cell would itself take up charge at that Fermi level, so the neutral line isn't the true reference there. Its record lists other doubts.", "r²SCAN": 1.4, "HSE06": 1.58, "dielectric-dependent r²SCAN hybrid": 1.51}]}]}